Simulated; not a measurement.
{"formula": "CdSe", "space_group": "P6_3mc", "property": "point defect", "of": {"defect": "interstitial Se"}, "method": {"name": "HSE06 supercell at one k-point, with the atoms relaxed from where r²SCAN+rVV10 left them after a search in PBEsol, and corrected for its size, with r²SCAN+rVV10's changes of energy in a larger supercell of 96 atoms", "program": "VASP 6.6.1, with our DFT code for the band gap and the permittivities, and pydefect 0.10.1 for the correction", "known_error": "This sort of defect wasn't checked systematically, but donors' levels deeper than 0.1 eV were 0.3 eV from measured ones on average, and anion vacancies' 0.5 eV; those tests had no larger supercell and no relaxation in the hybrid."}, "notes": ["Charges from +2 to −2 were calculated, in a supercell of 48 atoms whose images lie 11.1 Å apart. There, at one mean-value k-point, away from Γ, VASP relaxed 19 defect structures with PBEsol, and then, with r²SCAN+rVV10, the best at each charge that the defect held. A relaxation stops, often at its first step in the second functional, once it is predicted to gain under 4 meV more in the first or 8 meV in the second, and that gain is counted. One that runs out of steps may have up to 50 meV left. The size correction (after Kumagai and Oba) uses a static permittivity of 9.4 to 9.9 by axis.", "Each charge's spin was chosen in PBEsol, at a k-point that splits degenerate levels, so a higher one may be the true one. Only the nearest neighbours are listed, so longer bonds may be left out."], "caution": "Some of these results are doubtful; see the notes after them.", "values": {"host_band_gap_eV": 1.58, "stable_charges": [2, 1, 0], "transition_levels": [{"charges": "+2/+1", "above_valence_band_eV": 0.18, "below_conduction_band_eV": 1.4}, {"charges": "+1/0", "above_valence_band_eV": 0.5, "below_conduction_band_eV": 1.09}], "capture_of_a_carrier": {"charge_before": 1, "captures": "electron", "zero_phonon_line_eV": 1.09, "relaxation_energy_eV": 0.36, "mean_phonon_energy_meV": 21, "huang_rhys_factor": 17.0, "classical_barrier_to_nonradiative_capture_eV": 0.37, "emission_peak_if_radiative_eV": 0.73, "emission_width_at_300_K_eV": 0.33}}, "structure": {"cell": {"a": 4.317, "c": 7.042}, "sites": [["Cd", "2b", "1/3", "2/3", 0], ["Se", "2b", "1/3", "2/3", 0.3757]], "relaxed_in": "r²SCAN+rVV10", "starting_structure": "a measured one from the Crystallography Open Database"}, "ground_state": {"method": "r²SCAN+rVV10", "program": "our DFT code", "energy_above_hull_meV_per_atom": 0, "magnetic_order": "none"}, "notes_on_the_results": {"notes": ["VASP then relaxed the perfect cell and five of the defect's structures in HSE06, on the same lattice but without dispersion forces. The perfect cell's atoms hardly moved. The valence-band top is the perfect cell's highest level, moved by r²SCAN's step from its k-point to the true top, and the gap of 1.6 eV is HSE06's by our DFT code.", "With r²SCAN+rVV10, VASP also relaxed the states that are stable or nearly so in a larger supercell, of 96 atoms whose images lie 14.1 Å apart, and corrected them likewise. That changed their energies by +0.06 eV at +2, −0.01 eV at +1 and +0.01 eV at 0. HSE06 wasn't run in that cell, and its energies at those charges are given the same changes.", "As the Fermi level rises through the gap, the defect's charge goes from +2 to +1, then 0. (+2/+1) lies 0.18 eV above the valence-band top and 1.40 eV below the conduction-band bottom. (+1/0) lies 0.50 eV above the valence-band top and 1.09 eV below the conduction-band bottom. No negative state was found to be stable in the gap.", "Counting from the valence-band top, the study from r²SCAN+rVV10's energies, in the same gap, has (+1/0) at 0.45 eV.", "At a charge of 0, it has 1 Se at 2.37 Å and 2 Cd at 2.60 to 2.68 Å, and one Se atom has moved 1.3 Å away from it. At a charge of +1, with one unpaired electron and 77% of the atoms' spin on two Se, it has 1 Se at 2.30 Å and 1 Cd at 2.68 Å, and one Se atom has moved 1.3 Å away from it. At a charge of +2, it has 2 Se at 2.36 to 2.39 Å and 1 Cd at 2.76 Å, and one Se atom has moved 1.0 Å off its site.", "The defect's own relaxation in HSE06 gained 0.02 eV at +2, 0.01 eV at +1, 0.01 eV at 0, 0.03 eV at −1 and 0.02 eV at −2.", "At a charge of +1 the defect can capture an electron from the conduction-band bottom, which frees 1.09 eV. The atoms then move, by 6.4 amu^½ Å in mass-weighted distance, and give 0.36 eV to phonons, so the emission peaks at 0.73 eV. Of that relaxation, 0.09 eV is the correction for the cell's size, mostly for the ions' polarisation beyond it. The motion and its forces are only those within the cell. By the forces that set off that motion, the phonons' mean energy is 21 meV, and so the Huang–Rhys factor is 17. That makes the band 0.21 eV wide at half its height in the cold, and 0.33 eV at 300 K. The two states' parabolas cross 0.37 eV up, which is the classical barrier to capture without light. Any error in HSE06's gap passes into these energies. Stiff modes rule the phonons' mean energy, so the Huang–Rhys factor is a lower bound. In our one test, HSE06 put the emission of C in GaN 0.6 eV too low.", "That near the valence-band top, and at so high a charge, (+2/+1) may not lie in the gap at all, given the error of the correction for the cell's size.", "The remaining notes are on the crystal's structure and ground state.", "At its size, the gap in r²SCAN+rVV10 is typically 20 to 40% too narrow, by our tests, and can be under half the real one."]}, "run_times": {"this_property": ["Our DFT code, r²SCAN single point, 2 runs (4 atoms): 6 s (108 k-points) and 7 s (486 k-points) on 4 vCPUs (AMD EPYC).", "Our DFT code, r²SCAN single point with band energies, 3 runs (4 atoms): from 5 s (108 k-points, bands at 3 k-points) to 8 s (108 k-points, bands at 64 k-points) on 4 vCPUs (AMD EPYC), summing to 20 s.", "Our DFT code, HSE06 single point (4 atoms, 196 k-points): 13 s on 16 vCPUs (AMD EPYC).", "Our DFT code, r²SCAN DFPT Γ-point phonons, permittivity and Born charges with their ground state (4 atoms, 245 k-points, 700-point k-mesh for the density and further k-points of its own for the field's response): 83 s on 4 vCPUs (AMD EPYC).", "pydefect, finite-size charge corrections, 24 runs: 2 to 3 s each on 4 vCPUs (AMD EPYC), summing to 62 s.", "Its runs, timed or not, include those on the perfect crystal, and the semilocal search for the defect's structures."]}}